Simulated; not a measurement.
{"formula": "CsHfCl14", "space_group": "P1", "property": "electric field gradients and quadrupole couplings", "method": {"name": "r²SCAN+rVV10", "program": "dft", "known_error": "In our tests on 74 crystals, none a known magnet or with a U, 83 quadrupole couplings lay typically 10% from the measured ones, but small ones can be far off, and in four salts with nearly degenerate d orbitals Fe's Mössbauer splittings were mostly 1.6 to 3 times too large."}, "notes": ["The gradients are for atoms at rest. Vzz is the tensor's principal value of largest size. A coupling is the size of eQVzz/h, for the isotope's tabulated quadrupole moment Q (Stone, IAEA, INDC(NDS)-0833, 2021). A site's number counts its element's sites in the structure's order.", "Spin–orbit coupling is left out, which can move the gradients at and beside Hf. In our tests it moved some heavy elements' by next to nothing, and Bi's in Bi₂Se₃ by over half.", "The gradients are those of the magnetic state, whose order, uneven filling of the orbitals or slight distortion can give a site a gradient or an asymmetry that the structure's symmetry forbids. Where it makes a site's atoms differ, the largest is given. An NQR line leaves out the hyperfine field of that order, which would split it.", "The remaining notes are on the crystal's structure and ground state.", "Where the moments lie on non-metals, the gap in r²SCAN+rVV10 can be far narrower than a hybrid functional's.", "r²SCAN+rVV10 can choose the wrong magnetic order, or give one to a crystal that really has none."], "caution": "Some of these results are doubtful; see the notes after them.", "values": {"sites": {"Cs": {"Vzz_1e21_V_per_m2": -4.17, "asymmetry": 0.48, "isotope": "133Cs", "quadrupole_coupling_size_MHz": 0.346, "highest_NQR_line_MHz": 0.072}, "Hf": {"Vzz_1e21_V_per_m2": 4.59, "asymmetry": 0.88, "isotope": "177Hf", "quadrupole_coupling_size_MHz": 374, "highest_NQR_line_MHz": 73.5}, "Cl1": {"Vzz_1e21_V_per_m2": 52.2, "asymmetry": 0.12, "Vzz_axis": "towards a neighbouring Cl", "isotope": "35Cl", "quadrupole_coupling_size_MHz": 103, "highest_NQR_line_MHz": 51.7}, "Cl2": {"Vzz_1e21_V_per_m2": 22.5, "asymmetry": 0.51, "Vzz_axis": "towards a neighbouring Cl", "isotope": "35Cl", "quadrupole_coupling_size_MHz": 44.5, "highest_NQR_line_MHz": 23.2}, "Cl3": {"Vzz_1e21_V_per_m2": 6.51, "asymmetry": 0.74, "Vzz_axis": "at 28° to its shortest bond (to Hf)", "isotope": "35Cl", "quadrupole_coupling_size_MHz": 12.9, "highest_NQR_line_MHz": 7.0}, "Cl4": {"Vzz_1e21_V_per_m2": 5.47, "asymmetry": 0.21, "Vzz_axis": "towards a neighbouring Hf", "isotope": "35Cl", "quadrupole_coupling_size_MHz": 10.8, "highest_NQR_line_MHz": 5.44}, "Cl5": {"Vzz_1e21_V_per_m2": 4.79, "asymmetry": 0.55, "Vzz_axis": "towards a neighbouring Hf", "isotope": "35Cl", "quadrupole_coupling_size_MHz": 9.46, "highest_NQR_line_MHz": 4.96}, "Cl6": {"Vzz_1e21_V_per_m2": 55.0, "asymmetry": 0.19, "Vzz_axis": "towards a neighbouring Cl", "isotope": "35Cl", "quadrupole_coupling_size_MHz": 109, "highest_NQR_line_MHz": 54.7}, "Cl7": {"Vzz_1e21_V_per_m2": 42.9, "asymmetry": 0.51, "Vzz_axis": "towards a neighbouring Cl", "isotope": "35Cl", "quadrupole_coupling_size_MHz": 84.8, "highest_NQR_line_MHz": 44.2}, "Cl8": {"Vzz_1e21_V_per_m2": -6.47, "asymmetry": 0.91, "Vzz_axis": "at 89° to its shortest bond (to Hf)", "isotope": "35Cl", "quadrupole_coupling_size_MHz": 12.8, "highest_NQR_line_MHz": 7.22}, "Cl9": {"Vzz_1e21_V_per_m2": 55.8, "asymmetry": 0.05, "Vzz_axis": "towards a neighbouring Cl", "isotope": "35Cl", "quadrupole_coupling_size_MHz": 110, "highest_NQR_line_MHz": 55.1}, "Cl10": {"Vzz_1e21_V_per_m2": 53.4, "asymmetry": 0.04, "Vzz_axis": "towards a neighbouring Cl", "isotope": "35Cl", "quadrupole_coupling_size_MHz": 106, "highest_NQR_line_MHz": 52.8}, "Cl11": {"Vzz_1e21_V_per_m2": 54.9, "asymmetry": 0.02, "Vzz_axis": "towards a neighbouring Cl", "isotope": "35Cl", "quadrupole_coupling_size_MHz": 108, "highest_NQR_line_MHz": 54.2}, "Cl12": {"Vzz_1e21_V_per_m2": 54.3, "asymmetry": 0.04, "Vzz_axis": "towards a neighbouring Cl", "isotope": "35Cl", "quadrupole_coupling_size_MHz": 107, "highest_NQR_line_MHz": 53.6}, "Cl13": {"Vzz_1e21_V_per_m2": 54.5, "asymmetry": 0.03, "Vzz_axis": "towards a neighbouring Cl", "isotope": "35Cl", "quadrupole_coupling_size_MHz": 108, "highest_NQR_line_MHz": 53.8}, "Cl14": {"Vzz_1e21_V_per_m2": 7.89, "asymmetry": 0.93, "Vzz_axis": "at 44° to its shortest bond (to Hf)", "isotope": "35Cl", "quadrupole_coupling_size_MHz": 15.6, "highest_NQR_line_MHz": 8.85}}}, "structure": {"cell": {"a": 7.98, "b": 7.078, "c": 9.259, "alpha": 87.04, "beta": 109.45, "gamma": 101.15}, "sites": [["Cs", "1a", 0, 0, 0], ["Hf", "1a", 0.3674, 0.5976, 1.0202], ["Cl", "1a", 0.1174, 0.773, 0.5268], ["Cl", "1a", 0.2478, 0.3824, 0.7778], ["Cl", "1a", 0.4075, 0.2933, 1.1644], ["Cl", "1a", 0.3357, 0.8809, 0.8601], ["Cl", "1a", 0.4027, 0.7716, 0.2408], ["Cl", "1a", 0.4932, 0.3425, 0.472], ["Cl", "1a", 0.5595, 0.3856, 0.7001], ["Cl", "1a", 0.6684, 0.6123, 1.0122], ["Cl", "1a", 0.7961, 0.1991, 0.2629], ["Cl", "1a", 0.6024, -0.1047, 0.6677], ["Cl", "1a", 0.8178, 0.8568, 0.6111], ["Cl", "1a", 1.0675, 0.2379, 0.3522], ["Cl", "1a", 0.9384, 0.7026, 0.315], ["Cl", "1a", 1.0357, 0.5004, 0.9508]], "relaxed_in": "r²SCAN+rVV10", "starting_structure": "a calculated one from the Alexandria database"}, "ground_state": {"method": "r²SCAN+rVV10", "program": "dft", "energy_above_hull_meV_per_atom": 77, "magnetic_order": "ferromagnetic", "kind_of_order_is_decided_in_this_method": false}, "notes_on_the_results": {"notes": ["By Löwdin's projections, Cl11's p orbital along the axis of Vzz holds 1.07 electrons, and the two across it 1.97 each on average; Cl6's p orbital along the axis of Vzz holds 1.05 electrons, and the two across it 1.94 each on average; Cl9's p orbital along the axis of Vzz holds 1.06 electrons, and the two across it 1.97 each on average. These counts move charge from anions to cations, so they compare only between sites with like neighbours, and to about 0.03 electron. In our tests such counts followed large changes of a gradient, but not always those of about 10%.", "Where the asymmetry is near 1, Vzz's sign and axis say little.", "The remaining notes are on the crystal's structure and ground state.", "The crystal's relaxation moved far from the starting structure.", "The magnetic order is undecided, since the lowest states are too close to rank with confidence. The spins lie 7.1 Å or more apart and hardly couple, so they would be paramagnetic at all but the lowest temperatures."]}, "run_times": {"this_property": ["r²SCAN+rVV10 single point with electric field gradients (16 atoms, 96 k-points, spin-polarised): 2.4 min on 16 vCPUs (Intel Xeon).", "r²SCAN+rVV10 single point (16 atoms, 96 k-points, spin-polarised): 2.8 min on 16 vCPUs (Intel Xeon).", "Together these used 83 vCPU-minutes."]}}